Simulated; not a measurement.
{"subject": "A step of wet etching: the Sb–O bond of Sb(OH)₂–OSb(OH)₂, attacked in water by H₃O⁺ (hydrolysis), with 3 further water molecules", "context": "The cluster is a free molecule that stands for one site of the native oxide of a III–V compound of Sb, with no lattice to hold it. The etchant is met in acid baths. Clusters and etchants are crossed systematically, so this needn't be a workable etch, and one step's rate isn't a film's etch rate.", "cluster_smiles": "[OH][Sb]([OH])[O:2][Sb:1]([OH])[OH]", "etchant_smiles": "[OH3+:3]", "numbered_atoms": "1 is the centre, 2 leaves it, and 3 or an atom like it attacks. Protons on N, O, S and halogens are free to move, so the names are of the starting forms.", "total_charge": 1, "method": {"search": "A learned potential (OrbMol-v2), with a correction for the solvent that we fitted to DFT, searched at random for the complexes, intermediates and saddles, with protons passing directly or by way of the other molecules. It kept only paths on which the named etchant breaks the named bond, though a water may bind the centre too, and which leave the cluster's other bonds whole. So an attack by another of the molecules, on another bond or on a capping group may be faster. Most of that search ran on a quicker network that we taught to copy the potential, which then refined the lowest. All structures are closed shells, so no path by way of radicals, or of the solid's own electrons and holes, was searched.", "structures_and_vibrations": "B3LYP-D4 in PySCF, in a C-PCM continuum of water with SMD's radii (but at least 2 Å for metals), then converged the lowest candidates, followed each saddle downhill to both its ends by relaxations in short steps, and gave the vibrations, by differences of its forces. Its basis is def2-SVP on H to F, and def2-TZVP on heavier atoms without the main groups' f functions, with diffuse functions on N, chalcogens and halogens. Every structure, vibration and energy here is from DFT or beyond. ", "energies": "Final energies are single points by PySCF, in the def2-TZVPD basis with density fitting, in SMD's continuum of water at 25 °C, with SMD18's radii for Br and I and at least 2 Å for each metal. Elements past Kr have def2's scalar-relativistic core potentials, and there is no other relativity, no spin–orbit coupling and no counterpoise correction. The second continuum is C-PCM, with 1.2 times the van der Waals radii (1.32 Å for H, and at least 2.4 Å for metals) and no surface tensions. The values in a vacuum are on the same structures. There most ions with two or more negative charges don't bind their last electrons, which only the basis holds in. CCSD(T) is a composite estimate of its basis limit in a vacuum, with ωB97M-V's solvation energy added: Hartree–Fock in quadruple zeta, MP2's correlation extrapolated from triple and quadruple zeta (both by PySCF), and Psi4's DLPNO-CCSD(T) less its local MP2 in triple zeta, with its normal cut-offs, but for a tight one on pairs and looser ones on triples. The bases are jun-cc-pV(n+d)Z for H, B to F and Al to Cl, cc-pwCVnZ for the d block, and aug-cc-pwCVnZ less its highest diffuse shell for the heavier p block, with core potentials from Cu on. The d block's outer cores and the heavier p block's d shells are correlated, and other cores are frozen. On 14 small reactions of ours, the local approximation was 0.014 eV (0.6% of their mean size) from canonical CCSD(T) on average, and at most 0.04 eV (3%), and bound every complex a little too weakly. ωB97M-V was repeated in def2-QZVPPD, as a check of the basis. Psi4 repeated ωB97M-V as a second code, with PCMSolver's IEF-PCM on the same spheres, in the median of five tilings. It began from PySCF's orbitals in a small basis, and took from PySCF SMD's surface tensions and any core potentials' integrals.", "charges_and_bond_orders": "Charges, Wiberg's bond orders (both in intrinsic atomic orbitals) and frontier levels are ωB97M-V's in SMD. Atoms are numbered by their lines in that point's own structure, and angles are in degrees.", "free_energies": "A free energy adds to each method's energy the zero-point and thermal terms of a rigid rotor and harmonic oscillator, with Grimme's free-rotor entropy for soft modes, at 1 mol/L. Each state is the lowest arrangement that was found for it, with no symmetry number or entropy of conformers, so values are for one bond. Changes of conformer and of hydrogen bonds, the moves of protons away from an intermediate's centre or within the reactants' and products' complexes, and a metal's uptake of water are all taken to be fast.", "barriers_and_rates": "The barrier is the largest rise in free energy along the path, from the separate reactants, their complex, or any intermediate that is reached before that rise's top. B3LYP-D4, with estimated thermal terms, judges which minima off the path are so reached. But where such a minimum seemed deep enough to raise the barrier, and its way in lay within about 30 kJ/mol of that top, ωB97M-V at 25 °C settles it for all methods. Every method's barrier is along the path that is lowest by ωB97M-V, which needn't be its own lowest. Rates are Eyring's, with no tunnelling or recrossing. The continuum is that of pure water at 25 °C at every temperature, which is a rough stand-in for a hot or concentrated bath, and its own entropy is counted in the energy. Bringing molecules together costs a gas's entropy here, so a barrier from the separate reactants probably grows too fast with temperature, by roughly 15 kJ/mol in 100 K, and these rates give no reliable activation energy."}, "known_errors": "These calculations missed their check against measurements, in every method. On 31 measured rates of molecules in water, ωB97M-V's barriers are 13 kJ/mol (17%) off on average, which is over a hundredfold in rate. It orders 49 of 53 clearly different pairs of molecules' rates rightly, but its differences are about as far off as the measured ones are large. Against 19 etch rates of Si, Ge and their compounds, each taken as one site's barrier, it's 27 kJ/mol (30%) off, and orders only 16 of 21 clear pairs rightly, so it doesn't predict selectivities. Its 22 activation energies are 30 kJ/mol (51%) too low on average. No molecule tested an oxidation, fluoride's attack on Si, or any bond of Si or Ge but Si–O, and nothing tested HfO₂, ZrO₂, a low-k film or any III–V compound but AlN. H₃O⁺ has to stay beside the bond, and one of its own few waters attacks, so its barrier is probably higher than in a bath. Water's own path also runs in such a bath, so a barrier above water's doesn't mean that this etchant slows the step. In our own tests, three new searches in place of the one, with an earlier and less thorough way of following them up, moved 102 barriers by 4 kJ/mol (6%) on average, 13 of them by over 10, and by at most 26. Converging and vibrating the structures again in a triple-zeta basis on every atom moved 21 smaller cases' barriers by 1.2 kJ/mol (1.4%) on average, and by at most 4. The forces leave out the grid's response. Adding it, on a finer grid, moved 34 structures' free energies by 0.3 kJ/mol on average (0.4% of a typical barrier), and by at most 3.", "separate_reactants": {"about": "The zero of every level is the cluster alone at 1 mol/L, and the etchant together with its waters at 1 mol/L, each in the continuum.", "cluster": {"centre": "Sb5", "centre's_charge": 1.59, "centre's_neighbours": [{"atoms": "Sb5–O4", "group": "O(Sb), which leaves", "length_ang": 2.007, "bond_order": 0.71, "charge": -1.02, "hydrogen_bonds_accepted": 0}, {"atoms": "Sb5–O6", "group": "OH", "length_ang": 2.016, "bond_order": 0.71, "charge": -0.96, "hydrogen_bonds_accepted": 0, "angle_from_the_leaving_atom": 95}, {"atoms": "Sb5–O7", "group": "OH", "length_ang": 2.015, "bond_order": 0.71, "charge": -0.96, "hydrogen_bonds_accepted": 0, "angle_from_the_leaving_atom": 95}], "highest_filled_eV": -9.586, "lowest_empty_eV": 0.542}, "etchant_with_its_waters": {"molecules": "H₃O⁺ + 3 H₂O", "highest_filled_eV": -12.24, "imaginary_modes_counted_as_real_per_cm": ["30i"]}}, "mechanism": "associative: the centre takes a new group, and the bond breaks afterwards", "lowest_path_found": [{"point": "the reactants' complex", "molecules": "Sb₂H₅O₅⁺ + 4 H₂O", "free_energy_at_25_C_kJ_per_mol": {"ωB97M-V": 18.3, "PBE0-D3(BJ)": 11.0, "r²SCAN-D4": 14.1, "LC-ωPBE-D3(BJ)": 18.4, "ωB97M-V in C-PCM": 42.0}, "energy_without_thermal_terms_by_ωB97M-V_kJ_per_mol": -49.2, "centre": "Sb5", "centre's_charge": 1.68, "centre's_neighbours": [{"atoms": "Sb5–O4", "group": "O(Sb), which leaves", "length_ang": 1.989, "bond_order": 0.73, "charge": -0.97, "hydrogen_bonds_accepted": 1}, {"atoms": "Sb5–O6", "group": "OH₂", "length_ang": 2.143, "bond_order": 0.5, "charge": -0.73, "hydrogen_bonds_accepted": 0, "angle_from_the_leaving_atom": 92}, {"atoms": "Sb5–O7", "group": "OH", "length_ang": 1.989, "bond_order": 0.77, "charge": -0.89, "hydrogen_bonds_accepted": 1, "angle_from_the_leaving_atom": 98}]}, {"point": "saddle 1", "what": "Between the two ends of its descents, Sb5–O9 forms.", "unstable_mode_per_cm": "102i", "that_mode_mostly_changes": ["Sb5–O9"], "free_energy_at_25_C_kJ_per_mol": {"ωB97M-V": 19.7, "PBE0-D3(BJ)": 10.4, "r²SCAN-D4": 9.6, "LC-ωPBE-D3(BJ)": 17.9, "ωB97M-V in C-PCM": 28.6}, "energy_without_thermal_terms_by_ωB97M-V_kJ_per_mol": -50.7, "centre": "Sb5", "centre's_charge": 1.64, "centre's_neighbours": [{"atoms": "Sb5–O4", "group": "O(Sb), which leaves", "length_ang": 2.007, "bond_order": 0.7, "charge": -0.98, "hydrogen_bonds_accepted": 1}, {"atoms": "Sb5–O6", "group": "OH", "length_ang": 2.044, "bond_order": 0.65, "charge": -0.85, "hydrogen_bonds_accepted": 1, "angle_from_the_leaving_atom": 94}, {"atoms": "Sb5–O7", "group": "OH", "length_ang": 2.022, "bond_order": 0.7, "charge": -0.89, "hydrogen_bonds_accepted": 1, "angle_from_the_leaving_atom": 96}, {"atoms": "Sb5–O9", "group": "OH₂", "length_ang": 3.267, "bond_order": 0.04, "charge": -0.82, "hydrogen_bonds_accepted": 1, "angle_from_the_leaving_atom": 86}]}, {"point": "intermediate 1", "what": "an adduct", "molecules": "Sb₂H₆O₆ + H₃O⁺ + 2 H₂O", "free_energy_at_25_C_kJ_per_mol": {"ωB97M-V": 15.8, "PBE0-D3(BJ)": 6.6, "r²SCAN-D4": 4.0, "LC-ωPBE-D3(BJ)": 13.9, "ωB97M-V in C-PCM": 16.3}, "energy_without_thermal_terms_by_ωB97M-V_kJ_per_mol": -57.1, "centre": "Sb5", "centre's_charge": 1.62, "centre's_neighbours": [{"atoms": "Sb5–O4", "group": "O(Sb), which leaves", "length_ang": 2.012, "bond_order": 0.68, "charge": -0.98, "hydrogen_bonds_accepted": 1}, {"atoms": "Sb5–O6", "group": "OH", "length_ang": 2.091, "bond_order": 0.57, "charge": -0.86, "hydrogen_bonds_accepted": 1, "angle_from_the_leaving_atom": 91}, {"atoms": "Sb5–O7", "group": "OH", "length_ang": 2.03, "bond_order": 0.68, "charge": -0.88, "hydrogen_bonds_accepted": 1, "angle_from_the_leaving_atom": 96}, {"atoms": "Sb5–O9", "group": "OH₂", "length_ang": 2.62, "bond_order": 0.17, "charge": -0.78, "hydrogen_bonds_accepted": 0, "angle_from_the_leaving_atom": 82}]}, {"point": "saddle 2", "what": "Between the two ends of its descents, H23 moves from O11 to O4.", "unstable_mode_per_cm": "521i", "that_mode_mostly_changes": ["O4–H23", "O11–H23"], "free_energy_at_25_C_kJ_per_mol": {"ωB97M-V": 26.1, "PBE0-D3(BJ)": 16.8, "r²SCAN-D4": 13.6, "LC-ωPBE-D3(BJ)": 24.3, "ωB97M-V in C-PCM": 33.5}, "energy_without_thermal_terms_by_ωB97M-V_kJ_per_mol": -38.6, "centre": "Sb5", "centre's_charge": 1.63, "centre's_neighbours": [{"atoms": "Sb5–O4", "group": "O(Sb), which leaves", "length_ang": 2.052, "bond_order": 0.61, "charge": -0.91, "hydrogen_bonds_accepted": 1}, {"atoms": "Sb5–O6", "group": "OH", "length_ang": 2.051, "bond_order": 0.64, "charge": -0.9, "hydrogen_bonds_accepted": 1, "angle_from_the_leaving_atom": 86}, {"atoms": "Sb5–O7", "group": "OH", "length_ang": 2.029, "bond_order": 0.68, "charge": -0.88, "hydrogen_bonds_accepted": 1, "angle_from_the_leaving_atom": 95}, {"atoms": "Sb5–O9", "group": "OH₂", "length_ang": 2.644, "bond_order": 0.16, "charge": -0.78, "hydrogen_bonds_accepted": 0, "angle_from_the_leaving_atom": 81}], "other_changing_bonds": [{"atoms": "O4–H23", "length_ang": 1.265, "bond_order": 0.37}, {"atoms": "O11–H23", "length_ang": 1.161, "bond_order": 0.46}]}, {"point": "intermediate 2", "what": "an adduct", "molecules": "Sb₂H₇O₆⁺ + 3 H₂O", "free_energy_at_25_C_kJ_per_mol": {"ωB97M-V": 17.8, "PBE0-D3(BJ)": 16.3, "r²SCAN-D4": 14.0, "LC-ωPBE-D3(BJ)": 24.4, "ωB97M-V in C-PCM": 26.9}, "energy_without_thermal_terms_by_ωB97M-V_kJ_per_mol": -57.0, "centre": "Sb5", "centre's_charge": 1.65, "centre's_neighbours": [{"atoms": "Sb5–O4", "group": "OH(Sb), which leaves", "length_ang": 2.268, "bond_order": 0.36, "charge": -0.83, "hydrogen_bonds_accepted": 0}, {"atoms": "Sb5–O6", "group": "OH", "length_ang": 2.006, "bond_order": 0.72, "charge": -0.9, "hydrogen_bonds_accepted": 1, "angle_from_the_leaving_atom": 89}, {"atoms": "Sb5–O7", "group": "OH", "length_ang": 2.024, "bond_order": 0.69, "charge": -0.88, "hydrogen_bonds_accepted": 1, "angle_from_the_leaving_atom": 81}, {"atoms": "Sb5–O11", "group": "OH₂", "length_ang": 2.358, "bond_order": 0.31, "charge": -0.73, "hydrogen_bonds_accepted": 0, "angle_from_the_leaving_atom": 164}]}, {"point": "saddle 3", "what": "Between the two ends of its descents, H21 moves from O6 to O10.", "unstable_mode_per_cm": "682i", "that_mode_mostly_changes": ["O10–H21", "O6–H21"], "free_energy_at_25_C_kJ_per_mol": {"ωB97M-V": 19.0, "PBE0-D3(BJ)": 10.1, "r²SCAN-D4": 5.1, "LC-ωPBE-D3(BJ)": 20.2, "ωB97M-V in C-PCM": 21.0}, "energy_without_thermal_terms_by_ωB97M-V_kJ_per_mol": -45.8, "centre": "Sb5", "centre's_charge": 1.64, "centre's_neighbours": [{"atoms": "Sb5–O4", "group": "OH(Sb), which leaves", "length_ang": 2.559, "bond_order": 0.19, "charge": -0.87, "hydrogen_bonds_accepted": 0}, {"atoms": "Sb5–O6", "group": "OH₂", "length_ang": 2.075, "bond_order": 0.59, "charge": -0.79, "hydrogen_bonds_accepted": 0, "angle_from_the_leaving_atom": 86}, {"atoms": "Sb5–O7", "group": "OH", "length_ang": 2.026, "bond_order": 0.69, "charge": -0.88, "hydrogen_bonds_accepted": 1, "angle_from_the_leaving_atom": 77}, {"atoms": "Sb5–O11", "group": "OH", "length_ang": 2.063, "bond_order": 0.63, "charge": -0.9, "hydrogen_bonds_accepted": 1, "angle_from_the_leaving_atom": 164}], "other_changing_bonds": [{"atoms": "O6–H21", "length_ang": 1.203, "bond_order": 0.43}, {"atoms": "O10–H21", "length_ang": 1.22, "bond_order": 0.41}]}, {"point": "intermediate 3", "what": "an adduct", "molecules": "Sb₂H₆O₆ + H₃O⁺ + 2 H₂O", "free_energy_at_25_C_kJ_per_mol": {"ωB97M-V": 17.0, "PBE0-D3(BJ)": 7.5, "r²SCAN-D4": 3.9, "LC-ωPBE-D3(BJ)": 16.8, "ωB97M-V in C-PCM": 13.9}, "energy_without_thermal_terms_by_ωB97M-V_kJ_per_mol": -48.2, "centre": "Sb5", "centre's_charge": 1.63, "centre's_neighbours": [{"atoms": "Sb5–O4", "group": "OH(Sb), which leaves", "length_ang": 2.595, "bond_order": 0.17, "charge": -0.87, "hydrogen_bonds_accepted": 0}, {"atoms": "Sb5–O6", "group": "OH", "length_ang": 2.04, "bond_order": 0.65, "charge": -0.86, "hydrogen_bonds_accepted": 1, "angle_from_the_leaving_atom": 86}, {"atoms": "Sb5–O7", "group": "OH", "length_ang": 2.029, "bond_order": 0.67, "charge": -0.88, "hydrogen_bonds_accepted": 1, "angle_from_the_leaving_atom": 76}, {"atoms": "Sb5–O11", "group": "OH", "length_ang": 2.059, "bond_order": 0.63, "charge": -0.9, "hydrogen_bonds_accepted": 1, "angle_from_the_leaving_atom": 161}]}, {"point": "held point 1", "what": "No lower saddle was found for this part, in which Sb5–O4 breaks. In its place this is the structure relaxed with O4–Sb5 held apart, from which DFT falls to the bonded side when it's let go.", "force_left_on_that_bond_eV_per_ang": 0.03, "free_energy_at_25_C_kJ_per_mol": {"ωB97M-V": 24.5, "PBE0-D3(BJ)": 14.2, "r²SCAN-D4": 12.0, "LC-ωPBE-D3(BJ)": 23.4, "ωB97M-V in C-PCM": 33.0}, "energy_without_thermal_terms_by_ωB97M-V_kJ_per_mol": -43.2, "note": "By ωB97M-V, with the thermal terms, it lies under a neighbouring minimum, and so is no barrier from that side.", "centre": "Sb5", "centre's_charge": 1.65, "centre's_neighbours": [{"atoms": "Sb5–O4", "group": "OH(Sb), which leaves", "length_ang": 3.649, "bond_order": 0, "charge": -0.93, "hydrogen_bonds_accepted": 0}, {"atoms": "Sb5–O6", "group": "OH", "length_ang": 2.024, "bond_order": 0.68, "charge": -0.87, "hydrogen_bonds_accepted": 1, "angle_from_the_leaving_atom": 88}, {"atoms": "Sb5–O7", "group": "OH", "length_ang": 2.027, "bond_order": 0.68, "charge": -0.88, "hydrogen_bonds_accepted": 1, "angle_from_the_leaving_atom": 71}, {"atoms": "Sb5–O11", "group": "OH", "length_ang": 2.022, "bond_order": 0.7, "charge": -0.87, "hydrogen_bonds_accepted": 1, "angle_from_the_leaving_atom": 164}]}, {"point": "the products' complex", "molecules": "2 SbH₃O₃ + H₃O⁺ + 2 H₂O", "free_energy_at_25_C_kJ_per_mol": {"ωB97M-V": 24.5, "PBE0-D3(BJ)": 17.3, "r²SCAN-D4": 14.3, "LC-ωPBE-D3(BJ)": 24.4, "ωB97M-V in C-PCM": 21.5}, "energy_without_thermal_terms_by_ωB97M-V_kJ_per_mol": -42.3, "centre": "Sb5", "centre's_charge": 1.62, "centre's_neighbours": [{"atoms": "Sb5–O4", "group": "OH(Sb), which leaves", "length_ang": 2.761, "bond_order": 0.12, "charge": -0.88, "hydrogen_bonds_accepted": 0}, {"atoms": "Sb5–O6", "group": "OH", "length_ang": 2.017, "bond_order": 0.7, "charge": -0.95, "hydrogen_bonds_accepted": 0}, {"atoms": "Sb5–O7", "group": "OH", "length_ang": 2.041, "bond_order": 0.65, "charge": -0.88, "hydrogen_bonds_accepted": 1}, {"atoms": "Sb5–O11", "group": "OH", "length_ang": 2.034, "bond_order": 0.65, "charge": -0.85, "hydrogen_bonds_accepted": 1}]}], "barrier": {"at_25_C_kJ_per_mol": {"ωB97M-V": 26.1, "PBE0-D3(BJ)": 18.2, "r²SCAN-D4": 15.6, "LC-ωPBE-D3(BJ)": 24.4, "ωB97M-V in C-PCM": 42.0}, "range_over_the_methods_kJ_per_mol": 26.4, "that_range_as_percent_of_ωB97M-V's_barrier": 101, "by_ωB97M-V_it_runs": "from the separate reactants to saddle 2", "its_parts_by_ωB97M-V_kJ_per_mol": {"energy_in_a_vacuum": -85.8, "the_continuum": 47.3, "zero_point_energy": 3.4, "thermal_enthalpy": -5.1, "minus_T_times_entropy": 66.5}, "the_same_rise_by_the_structures'_B3LYP-D4_kJ_per_mol": 4.1, "the_same_rise_in_repeats_kJ_per_mol": {"ωB97M-V/def2-QZVPPD": 29.7, "ωB97M-V by Psi4": 27.2}}, "rates": [{"celsius": 25, "barrier_by_ωB97M-V_kJ_per_mol": 26.1, "log10_of_the_rate_per_second_with_1_mol_per_L_of_etchant": {"ωB97M-V": 8.2, "PBE0-D3(BJ)": 9.6, "r²SCAN-D4": 10.1, "LC-ωPBE-D3(BJ)": 8.5, "ωB97M-V in C-PCM": 5.4}, "log10_of_the_dilute_rate_constant_from_the_separate_reactants_by_ωB97M-V_L_per_mol_s": 8.2}, {"celsius": 80, "barrier_by_ωB97M-V_kJ_per_mol": 38.1, "log10_of_the_rate_per_second_with_1_mol_per_L_of_etchant": {"ωB97M-V": 7.2, "PBE0-D3(BJ)": 8.6, "r²SCAN-D4": 9.1, "LC-ωPBE-D3(BJ)": 7.5, "ωB97M-V in C-PCM": 5.0}}, {"celsius": 160, "barrier_by_ωB97M-V_kJ_per_mol": 55.4, "log10_of_the_rate_per_second_with_1_mol_per_L_of_etchant": {"ωB97M-V": 6.3, "PBE0-D3(BJ)": 7.4, "r²SCAN-D4": 7.8, "LC-ωPBE-D3(BJ)": 6.5, "ωB97M-V in C-PCM": 4.7}}], "another_path": {"mechanism": "associative: the centre takes a new group, and the bond breaks afterwards", "points": ["the reactants' complex", "saddle 1", "intermediate 1", "saddle 2", "intermediate 2", {"point": "held point 2", "what": "No lower saddle was found for this part, in which Sb5–O4 breaks. In its place this is the structure relaxed with O4–Sb5 held apart, from which DFT falls to the bonded side when it's let go.", "force_left_on_that_bond_eV_per_ang": 0.03, "free_energy_at_25_C_kJ_per_mol": {"ωB97M-V": 26.5, "PBE0-D3(BJ)": 19.8, "r²SCAN-D4": 19.5, "LC-ωPBE-D3(BJ)": 27.8, "ωB97M-V in C-PCM": 41.6}, "energy_without_thermal_terms_by_ωB97M-V_kJ_per_mol": -40.7, "centre": "Sb5", "centre's_charge": 1.69, "centre's_neighbours": [{"atoms": "Sb5–O4", "group": "OH(Sb), which leaves", "length_ang": 3.649, "bond_order": 0, "charge": -0.92, "hydrogen_bonds_accepted": 0}, {"atoms": "Sb5–O6", "group": "OH", "length_ang": 1.984, "bond_order": 0.79, "charge": -0.92, "hydrogen_bonds_accepted": 0, "angle_from_the_leaving_atom": 164}, {"atoms": "Sb5–O7", "group": "OH", "length_ang": 2.035, "bond_order": 0.68, "charge": -0.84, "hydrogen_bonds_accepted": 2, "angle_from_the_leaving_atom": 70}, {"atoms": "Sb5–O11", "group": "OH₂", "length_ang": 2.099, "bond_order": 0.54, "charge": -0.74, "hydrogen_bonds_accepted": 0, "angle_from_the_leaving_atom": 81}]}, "the products' complex"], "barrier_at_25_C_kJ_per_mol": {"ωB97M-V": 26.5, "PBE0-D3(BJ)": 20.7, "r²SCAN-D4": 20.7, "LC-ωPBE-D3(BJ)": 27.8, "ωB97M-V in C-PCM": 42.0}}, "other_minima": [{"point": "intermediate 4", "what": "an adduct", "molecules": "Sb₂H₇O₆⁺ + 3 H₂O", "free_energy_at_25_C_kJ_per_mol": {"ωB97M-V": 3.2, "PBE0-D3(BJ)": -0.9, "r²SCAN-D4": -1.3, "LC-ωPBE-D3(BJ)": 5.1, "ωB97M-V in C-PCM": 5.7}, "energy_without_thermal_terms_by_ωB97M-V_kJ_per_mol": -71.2, "centre": "Sb5", "centre's_charge": 1.64, "centre's_neighbours": [{"atoms": "Sb5–O4", "group": "O(Sb), which leaves", "length_ang": 1.995, "bond_order": 0.72, "charge": -0.98, "hydrogen_bonds_accepted": 1}, {"atoms": "Sb5–O6", "group": "OH₂", "length_ang": 2.243, "bond_order": 0.39, "charge": -0.74, "hydrogen_bonds_accepted": 0, "angle_from_the_leaving_atom": 88}, {"atoms": "Sb5–O7", "group": "OH", "length_ang": 2.024, "bond_order": 0.69, "charge": -0.88, "hydrogen_bonds_accepted": 1, "angle_from_the_leaving_atom": 97}, {"atoms": "Sb5–O9", "group": "OH₂", "length_ang": 2.411, "bond_order": 0.27, "charge": -0.75, "hydrogen_bonds_accepted": 0, "angle_from_the_leaving_atom": 85}]}], "ways_into_side_wells": [{"from": "the reactants' complex", "to": "intermediate 4", "point": "saddle 4", "what": "Between the two ends of its descents, Sb5–O9 forms.", "unstable_mode_per_cm": "87i", "that_mode_mostly_changes": ["Sb5–O9"], "free_energy_at_25_C_kJ_per_mol": {"ωB97M-V": 21.9, "PBE0-D3(BJ)": 15.1, "r²SCAN-D4": 15.8, "LC-ωPBE-D3(BJ)": 22.8, "ωB97M-V in C-PCM": 32.5}, "energy_without_thermal_terms_by_ωB97M-V_kJ_per_mol": -48.5, "centre": "Sb5", "centre's_charge": 1.67, "centre's_neighbours": [{"atoms": "Sb5–O4", "group": "O(Sb), which leaves", "length_ang": 1.986, "bond_order": 0.74, "charge": -0.98, "hydrogen_bonds_accepted": 1}, {"atoms": "Sb5–O6", "group": "OH₂", "length_ang": 2.128, "bond_order": 0.52, "charge": -0.72, "hydrogen_bonds_accepted": 0, "angle_from_the_leaving_atom": 93}, {"atoms": "Sb5–O7", "group": "OH", "length_ang": 2.011, "bond_order": 0.73, "charge": -0.89, "hydrogen_bonds_accepted": 1, "angle_from_the_leaving_atom": 97}, {"atoms": "Sb5–O9", "group": "OH₂", "length_ang": 3.191, "bond_order": 0.04, "charge": -0.81, "hydrogen_bonds_accepted": 1, "angle_from_the_leaving_atom": 84}]}], "net_reaction": {"about": "That bond's reaction with the neutral reagent, between separate molecules in the continuum with no explicit water, each at 1 mol/L but for water, which is pure. Against eight measured equilibria, ωB97M-V's net reactions are 28 kJ/mol (109%) too favourable for the four in which HF replaces a borate's OH, and 6 (47%) off on average for the rest.", "smiles": "O + [OH][Sb]([OH])[O][Sb]([OH])[OH] >> [OH][Sb]([OH])[OH] + [OH][Sb]([OH])[OH]", "free_energy_at_25_C_kJ_per_mol": {"ωB97M-V": -3.6, "PBE0-D3(BJ)": -2.1, "r²SCAN-D4": -6.8, "LC-ωPBE-D3(BJ)": -0.3, "CCSD(T)": -3.6, "ωB97M-V in C-PCM": 4.5}, "energy_without_thermal_terms_by_ωB97M-V_kJ_per_mol": 27.9}, "starts_in_the_search": 10608, "series": ["M(OH)₂–OM(OH)₂, in which what changes is the element M", "Sb(OH)₂–OSb(OH)₂ with each etchant"], "structures_ang": {"the separate cluster": ["O -0.974 -0.577 1.499", "Sb 0.594 0.703 1.601", "O -0.220 1.801 0.088", "O 1.659 -0.479 0.419", "Sb 1.257 -1.347 -1.345", "O -0.499 -2.141 -0.751", "O 0.483 0.318 -2.175", "H -1.736 -0.275 2.020", "H 0.125 2.710 0.091", "H -0.848 -1.631 0.017", "H 0.157 0.918 -1.462"], "the reactants' complex": ["O 0.568 3.262 0.465", "Sb 1.164 1.507 1.272", "O -0.735 0.988 1.831", "O 0.925 0.524 -0.443", "Sb -0.569 0.107 -1.688", "O -0.839 -1.835 -0.823", "O -2.049 0.830 -0.574", "O 1.185 -3.319 -1.431", "O -1.819 3.652 -0.889", "O -1.034 -1.703 1.741", "O 2.919 -1.332 -0.828", "H 1.036 4.016 0.862", "H -1.015 1.420 2.656", "H 2.252 -0.613 -0.703", "H -1.762 0.906 0.370", "H 1.912 -2.672 -1.223", "H -0.072 -2.476 -1.048", "H 1.320 -4.068 -0.831", "H -0.939 -1.817 0.198", "H -2.087 2.711 -0.886", "H -1.914 -1.949 2.063", "H -0.963 -0.723 1.882", "H 3.477 -1.036 -1.564", "H -0.962 3.620 -0.407"], "saddle 1": ["O -0.071 3.102 0.309", "Sb 0.769 1.432 1.085", "O -1.034 0.674 1.659", "O 0.727 0.502 -0.682", "Sb -0.737 -0.015 -1.953", "O -1.058 -1.830 -1.070", "O -2.269 0.633 -0.803", "O 1.685 -2.335 1.882", "O -1.474 3.168 -2.008", "O -0.794 -1.875 1.471", "O 2.595 -1.482 -0.509", "H 0.315 3.912 0.682", "H -1.651 0.743 0.886", "H 3.476 -1.077 -0.510", "H -2.457 1.546 -1.090", "H 2.110 -2.071 1.020", "H -0.610 -2.552 -1.543", "H 1.897 -3.274 2.005", "H -0.901 -1.932 0.448", "H -0.870 3.228 -2.762", "H 0.194 -2.099 1.668", "H -0.908 -0.870 1.664", "H 1.962 -0.732 -0.642", "H -0.895 3.206 -1.207"], "intermediate 1": ["O -0.128 3.108 0.318", "Sb 0.771 1.437 1.050", "O -0.993 0.715 1.752", "O 0.606 0.472 -0.688", "Sb -0.950 0.044 -1.890", "O -1.231 -1.793 -0.932", "O -2.397 0.643 -0.599", "O 1.702 -2.460 1.712", "O -0.952 2.647 -2.192", "O -0.794 -1.854 1.536", "O 2.400 -1.560 -0.730", "H 0.383 3.908 0.526", "H -1.657 0.774 1.016", "H 3.291 -1.200 -0.853", "H -2.745 1.512 -0.855", "H 2.163 -1.950 2.396", "H -0.795 -2.517 -1.411", "H 2.063 -2.132 0.844", "H -0.976 -1.887 0.498", "H -0.263 2.888 -2.831", "H -0.877 -0.859 1.754", "H 0.196 -2.097 1.657", "H 1.790 -0.777 -0.773", "H -0.608 2.937 -1.305"], "saddle 2": ["O -0.107 3.078 0.642", "Sb 0.865 1.374 1.156", "O -0.760 0.601 2.022", "O 0.471 0.506 -0.655", "Sb -1.268 0.121 -1.673", "O -1.077 -1.795 -0.964", "O -2.478 0.503 -0.090", "O 2.287 -2.347 1.059", "O -1.377 2.762 -1.695", "O -0.331 -2.159 1.616", "O 2.282 -1.030 -1.140", "H 0.488 3.846 0.685", "H -1.505 0.588 1.366", "H 2.045 -1.639 -1.860", "H -2.934 1.354 -0.200", "H 2.799 -1.889 1.743", "H 1.330 -2.282 1.347", "H 2.337 -1.591 -0.278", "H -1.636 -2.419 -1.456", "H -0.887 2.984 -0.859", "H -0.649 -2.112 0.678", "H -0.480 -1.241 1.937", "H 1.400 -0.296 -0.963", "H -0.815 3.084 -2.418"], "intermediate 2": ["O 1.656 2.343 0.266", "Sb 0.746 2.527 2.060", "O 0.682 0.552 2.267", "O -1.129 2.473 1.149", "Sb -1.972 1.107 -0.454", "O -0.180 1.105 -1.355", "O -1.495 -0.299 0.923", "O -0.918 -2.534 -0.769", "O 2.680 -0.875 1.059", "O 1.329 -1.224 -1.344", "O -2.294 -0.652 -1.991", "H 2.060 3.178 -0.028", "H -0.105 0.158 1.793", "H 0.487 1.628 -0.843", "H -1.346 -1.180 0.518", "H -0.928 -3.494 -0.898", "H 0.001 -2.211 -0.991", "H -1.599 3.325 1.185", "H 1.847 -1.130 -0.509", "H 1.994 -0.358 1.553", "H 0.800 -0.392 -1.397", "H 2.778 -1.701 1.556", "H -3.239 -0.857 -2.096", "H -1.857 -1.490 -1.654"], "saddle 3": ["O 1.521 2.422 0.231", "Sb 0.676 2.566 2.076", "O 0.659 0.582 2.265", "O -1.200 2.460 1.284", "Sb -2.022 0.878 -0.552", "O -0.082 0.966 -1.284", "O -1.504 -0.385 0.945", "O -0.867 -2.730 -0.873", "O 2.598 -0.783 0.967", "O 1.195 -1.092 -1.257", "O -2.225 -0.686 -1.881", "H 1.882 3.270 -0.078", "H -0.128 0.178 1.802", "H 0.501 1.605 -0.774", "H -1.339 -1.288 0.614", "H -1.479 -2.119 -1.367", "H 0.525 -1.819 -1.111", "H -1.608 3.335 1.160", "H 1.753 -1.041 -0.421", "H 1.938 -0.282 1.516", "H 0.538 -0.064 -1.285", "H 2.778 -1.600 1.457", "H -3.152 -0.767 -2.160", "H -0.958 -3.606 -1.275"], "intermediate 3": ["O 1.390 2.636 0.117", "Sb 0.735 2.668 2.040", "O 0.681 0.682 2.291", "O -1.153 2.593 1.299", "Sb -2.072 0.929 -0.467", "O -0.200 0.972 -1.275", "O -1.543 -0.254 1.094", "O -0.741 -2.845 -1.157", "O 2.462 -0.850 1.001", "O 1.173 -1.127 -1.207", "O -2.410 -0.810 -1.518", "H 2.358 2.661 0.035", "H -0.132 0.286 1.868", "H 0.391 1.636 -0.828", "H -1.479 -1.186 0.827", "H -1.442 -2.167 -1.369", "H 0.493 -1.890 -1.170", "H -1.531 3.475 1.138", "H 1.688 -1.089 -0.321", "H 1.855 -0.272 1.543", "H 0.593 -0.248 -1.253", "H 2.580 -1.662 1.517", "H -2.954 -0.665 -2.309", "H -0.740 -3.471 -1.898"], "held point 1": ["O 1.330 2.520 0.031", "Sb 1.066 2.661 2.045", "O 0.666 0.710 2.164", "O -0.900 3.084 1.880", "Sb -1.990 0.840 -0.783", "O -0.089 0.848 -1.475", "O -1.532 -0.247 0.864", "O -0.886 -2.857 -0.992", "O 2.384 -0.992 1.037", "O 1.179 -1.324 -1.193", "O -2.292 -0.776 -1.960", "H 1.747 3.313 -0.346", "H -0.167 0.430 1.695", "H 0.452 1.521 -0.969", "H -1.231 -1.146 0.639", "H -0.903 -3.660 -1.536", "H 0.439 -2.021 -1.099", "H -1.082 4.010 2.109", "H 1.669 -1.246 -0.290", "H 1.785 -0.357 1.523", "H 0.673 -0.422 -1.334", "H 2.425 -1.789 1.588", "H -3.233 -0.885 -2.179", "H -1.510 -2.214 -1.420"], "the products' complex": ["O 1.486 2.578 0.094", "Sb 0.868 2.572 2.034", "O 0.655 0.586 2.177", "O -1.022 2.723 1.339", "Sb -2.090 1.050 -0.580", "O -2.583 -0.448 -1.839", "O -1.553 -0.257 0.893", "O -1.029 -2.835 -1.257", "O 2.325 -1.064 0.880", "O 1.005 -1.173 -1.316", "O -0.187 1.010 -1.298", "H 2.449 2.476 0.000", "H -0.168 0.263 1.709", "H -2.070 -1.268 -1.678", "H -2.260 -0.340 1.555", "H -0.999 -3.599 -1.855", "H 0.293 -1.881 -1.255", "H -1.308 3.646 1.237", "H 1.555 -1.179 -0.446", "H 3.189 -0.645 0.740", "H 0.488 -0.243 -1.329", "H 1.790 -0.407 1.408", "H 0.432 1.632 -0.826", "H -1.264 -3.196 -0.387"], "held point 2": ["O 1.300 2.499 -0.058", "Sb 1.093 2.368 1.978", "O 0.603 0.430 1.980", "O -0.837 2.889 1.801", "Sb -2.111 0.901 -0.980", "O -2.485 -0.577 -2.250", "O -1.675 -0.315 0.592", "O -1.217 -2.655 -0.767", "O 2.472 -1.210 0.883", "O 1.100 -1.367 -1.461", "O -0.070 0.875 -1.471", "H 2.233 2.547 -0.329", "H -0.212 0.210 1.460", "H -2.106 -1.435 -1.956", "H -2.378 -0.287 1.265", "H -1.431 -3.533 -0.419", "H 0.368 -1.992 -1.247", "H -0.955 3.848 1.912", "H 1.666 -1.348 -0.645", "H 3.308 -0.724 0.820", "H 0.411 -0.058 -1.472", "H 1.843 -0.587 1.331", "H 0.500 1.527 -0.913", "H -1.420 -2.007 -0.054"], "intermediate 4": ["O 0.172 3.225 0.965", "Sb 0.948 1.462 1.644", "O -0.859 0.840 2.272", "O 0.777 0.597 -0.151", "Sb -0.732 0.401 -1.441", "O -0.996 -1.686 -0.665", "O -2.217 0.755 -0.111", "O 1.045 -3.092 -1.585", "O -0.722 2.812 -1.479", "O -0.879 -1.878 1.973", "O 2.755 -1.188 -0.680", "H 0.778 3.968 1.123", "H -1.492 0.888 1.511", "H 3.338 -0.800 -1.349", "H -2.694 1.572 -0.332", "H 1.207 -3.926 -1.119", "H -0.261 -2.284 -1.011", "H 1.760 -2.474 -1.281", "H -0.980 -1.771 0.339", "H -0.358 3.094 -0.585", "H -1.677 -2.254 2.375", "H -0.882 -0.920 2.227", "H 2.072 -0.493 -0.494", "H -0.103 3.150 -2.146"], "saddle 4": ["O 0.262 3.138 1.113", "Sb 0.882 1.295 1.700", "O -1.012 0.715 2.049", "O 0.934 0.580 -0.180", "Sb -0.428 0.209 -1.576", "O -0.789 -1.762 -0.859", "O -2.042 0.751 -0.506", "O 1.282 -3.183 -1.430", "O -1.207 3.275 -1.162", "O -1.103 -1.967 1.687", "O 2.935 -1.279 -0.455", "H 0.969 3.798 1.216", "H -1.538 0.805 1.216", "H 3.607 -0.937 -1.064", "H -2.158 1.712 -0.684", "H 1.369 -3.991 -0.900", "H -0.010 -2.389 -1.087", "H 1.979 -2.561 -1.088", "H -0.948 -1.846 0.154", "H -0.664 3.341 -0.337", "H -1.096 -1.014 1.969", "H -1.974 -2.310 1.940", "H 2.272 -0.550 -0.363", "H -1.521 4.171 -1.352"]}, "run_times": ["search by a learned potential (OrbMol-v2) plus a model of solvation (24 atoms): 454 s on 32 vCPUs (AMD EPYC).", "convergence of saddles, with the descents to their ends, by B3LYP-D4 in C-PCM water, in PySCF, 6 runs (24 atoms): 521 to 1,550 s each on 8 vCPUs (AMD EPYC).", "relaxation of the lowest candidates by B3LYP-D4 in C-PCM water, in PySCF, 11 runs (24 atoms): 36 to 591 s each on 8 vCPUs (AMD EPYC, Intel Xeon).", "vibrations by B3LYP-D4 in C-PCM water, in PySCF, 14 runs (11 to 24 atoms): 110 to 1,212 s each on 16 vCPUs (AMD EPYC, Intel Xeon).", "def2-TZVPD single points in PySCF, in four functionals in SMD water, and in ωB97M-V also in C-PCM and a vacuum, 19 runs (3 to 24 atoms): 18 to 1,265 s each on 4 vCPUs (AMD EPYC, Intel Xeon).", "search by a learned potential (OrbMol-v2) plus a model of solvation, 3 runs (11 to 13 atoms): 87 to 310 s each on 16 vCPUs (AMD EPYC, Intel Xeon).", "relaxation of the lowest candidates by B3LYP-D4 in C-PCM water, in PySCF, 4 runs (3 to 13 atoms): 17 to 185 s each on 4 vCPUs (AMD EPYC).", "vibrations by B3LYP-D4 in C-PCM water, in PySCF, 3 runs (3 to 13 atoms): 7 to 149 s each on 4 vCPUs (AMD EPYC, Intel Xeon).", "search by a learned potential (OrbMol-v2) plus a model of solvation, 2 runs (3 to 7 atoms): 10 to 86 s each on 4 vCPUs (AMD EPYC).", "ωB97M-V/def2-QZVPPD single point in SMD water, in PySCF, 12 runs (24 atoms): 225 to 473 s each on 16 vCPUs (AMD EPYC, Intel Xeon).", "ωB97M-V/def2-QZVPPD single point in SMD water, in PySCF, 2 runs (11 to 13 atoms): 79 to 136 s each on 4 vCPUs (Intel Xeon)."]}